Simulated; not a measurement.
{"formula": "TiNbIn", "space_group": "C2/m", "property": "plasma frequency and Fermi velocity", "method": {"name": "r²SCAN", "program": "The DFT code and BoltzTraP2 26.3.1", "known_error": "In our tests on 28 metals, its plasma frequencies missed the measured ones by 13% in the median and were mostly too high, most of all in the magnets Fe and FeSn, at 1.7 and 2.6 times the measured."}, "notes": ["BoltzTraP2 interpolated the bands from 516 irreducible k-points. The sums over the Fermi surface are at 300 K, without spin–orbit coupling. The plasma frequency is Drude's, unscreened. All electrons are taken to have one mean free path λ, which isn't calculated. Correlations that make electrons heavier are left out."], "caution": "The crystal's structure or ground state is in some doubt; see the notes after the results.", "structure": {"cell": {"a": 10.631, "b": 3.495, "c": 6.39, "beta": 107.44}, "sites": [["Ti", "4i", 0.0081, 0, 0.227], ["Nb", "4i", 0.3373, 0, 0.9264], ["In", "4i", 0.3381, 0, 0.409]], "relaxed_in": "r²SCAN", "starting_structure": "a calculated one from the Alexandria database"}, "values": {"plasma_frequency_eV": 2.99, "rms_fermi_velocity_1e5_m_per_s": 2.94, "resistivity_times_mean_free_path_1e-16_ohm_m2": 18.1, "lowest_plasma_frequency_eV": 2.26, "highest_plasma_frequency_eV": 3.91, "resistivity_times_mean_free_path_along_best_axis_1e-16_ohm_m2": 10.9, "resistivity_times_mean_free_path_along_worst_axis_1e-16_ohm_m2": 29.4}, "ground_state": {"method": "r²SCAN", "program": "dft", "energy_above_hull_meV_per_atom": 39, "magnetic_order": "none"}, "notes_on_the_results": {"notes": ["The plasma frequency is 3.91 eV along b, 2.54 at 15° from [10−1] and 2.26 at 14° from [101], with a root mean square of 2.99. On their own k-mesh, these sums have 0.75 states per eV and atom at the Fermi level.", "The resistivity times λ is 10.9 × 10⁻¹⁶ Ω m² along b, 24.6 at 16° from [10−1] and 29.4 at 13° from [101], with a harmonic mean of 18.1.", "The remaining notes are on the crystal's structure and ground state.", "The crystal lies 39 meV per atom above another structure of this formula, one built by analogy with a form of TiNbGa, in space group P6_3/mmc."]}, "run_times": {"this_property": ["r²SCAN single point with band energies, 3 runs (6 atoms, 432 k-points): from 8 s (bands at 218 k-points) to 8 s (bands at 320 k-points) on 16 vCPUs (AMD EPYC), summing to 24 s.", "BoltzTraP2, band interpolation and Boltzmann transport, 2 runs (6 atoms, 6 bands): 4 s (218 irreducible k-points) and 5 s (516 irreducible k-points) on 4 vCPUs (Intel Xeon).", "Together these used 7.0 vCPU-minutes."]}}